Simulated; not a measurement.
{"formula": "C11H17Br2InN4OS", "space_group": "P-1", "property": "band gap", "method": {"name": "HSE06, without phonons or spin–orbit coupling, but for the values that name the coupling", "program": "dft", "known_error": ""}, "notes": ["Coordinates of k are in the reciprocal axes of the conventional cell."], "values": {"band_gap_eV": 2.68, "gap_type": "indirect", "valence_top_at": "zone-boundary point k = (0.5, 0, 0)", "conduction_bottom_at": "zone-boundary point k = (0, 0, 0.5)", "least_direct_gap_eV": 2.77, "least_direct_gap_at": "zone-boundary point k = (0.5, 0, 0)", "band_gap_with_spin_orbit_eV": 2.68}, "structure": {"cell": {"a": 7.063, "b": 9.985, "c": 12.24, "alpha": 82.76, "beta": 75.5, "gamma": 72.39}, "sites": [["N", "2i", -0.0004, 0.3955, 0.2355], ["N", "2i", 0.0809, 0.5194, 0.679], ["N", "2i", 0.1641, 0.2059, 0.0767], ["N", "2i", 0.2493, 0.4873, 0.4966], ["H", "2i", 0.0451, 0.6449, 0.1899], ["H", "2i", 0.091, 0.3359, 0.5617], ["H", "2i", 0.1304, 0.6268, 0.0418], ["H", "2i", 0.2083, 0.0088, 0.0237], ["H", "2i", 0.233, 0.6207, 0.3494], ["H", "2i", 0.2498, 0.0447, 0.4638], ["H", "2i", 0.3046, 0.5646, 0.1289], ["H", "2i", 0.3502, 0.2812, 0.5674], ["H", "2i", 0.3801, 0.9192, 0.3597], ["H", "2i", 0.3338, 0.4706, 0.9296], ["H", "2i", 0.3965, 0.4466, 0.3299], ["H", "2i", 0.2815, 0.2956, 0.4353], ["H", "2i", 0.3959, 0.1623, 0.2519], ["H", "2i", 0.4137, 0.0539, 0.8334], ["H", "2i", 0.4725, 0.5713, 0.3868], ["H", "2i", 0.4812, 0.2898, 0.7865], ["H", "2i", 0.4932, 0.9649, 0.6087], ["In", "2i", 0.0307, 0.8246, 0.7493], ["C", "2i", 0.107, 0.4368, 0.1415], ["C", "2i", 0.1474, 0.5764, 0.1245], ["C", "2i", 0.1714, 0.5748, 0.5821], ["C", "2i", 0.1949, 0.3349, 0.0535], ["C", "2i", 0.2403, 0.1095, -0.0007], ["C", "2i", 0.2422, 0.3415, 0.5167], ["C", "2i", 0.3095, 0.3674, 0.9482], ["C", "2i", 0.3428, 0.5346, 0.3844], ["C", "2i", 0.3553, 0.1353, 0.8934], ["C", "2i", 0.361, 0.0251, 0.3834], ["C", "2i", 0.3906, 0.2664, 0.8682], ["O", "2i", 0.285, 0.1276, 0.3001], ["S", "2i", 0.1976, 0.7448, 0.5536], ["Br", "2i", 0.0162, 0.9109, 0.2621], ["Br", "2i", 0.3541, 0.7514, 0.8463]], "relaxed_in": "r²SCAN+rVV10", "starting_structure": "a measured one from the Crystallography Open Database"}, "ground_state": {"method": "r²SCAN+rVV10", "program": "dft", "energy_above_hull_meV_per_atom": 209, "band_gap_eV": 2.06, "magnetic_order": "none"}, "notes_on_the_results": {"notes": ["Spin–orbit coupling doesn't change the gap in r²SCAN on this structure, and so is taken not to change HSE06's."]}, "run_times": {"this_property": ["HSE06 single point with band energies (74 atoms, 12 k-points, bands at 6 k-points): 47 s on 32 vCPUs (Intel Xeon).", "r²SCAN single point, 2 runs (74 atoms): 8 s (16 k-points) and 43 s (60 k-points) on 16 vCPUs.", "r²SCAN single point with band energies, 2 runs (74 atoms, 16 k-points): 20 s (bands at 67 k-points) and 41 s (bands at 38 k-points) on 16 vCPUs.", "r²SCAN+SOC single point with band energies (74 atoms, 16 k-points, with a search for the band edges over many further k-points): 26 s on 16 vCPUs (AMD EPYC).", "Together these used 62 vCPU-minutes.", "Of these, the runs added for a study of the band edges with spin–orbit coupling (methods run: r²SCAN, r²SCAN+SOC) used 37 vCPU-minutes.", "A calculation may also rest on runs that weren't added for it."]}}